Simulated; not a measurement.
{"formula": "Cs4AmF10", "space_group": "C2/m", "property": "magnetic ground state among collinear orders", "method": {"name": "r²SCAN", "program": "dft", "known_error": "On compounds of Ce, Yb and the actinides in our tests, it told rightly whether a magnet has a net moment or is an antiferromagnet in 29 of 41, and gave moments to 30 of 43 that have no magnetic order."}, "notes": ["The moments are spins alone, and a site's is that within a sphere whose radius is about 0.4 of its atom's shortest bond.", "A label such as F1 counts that element's sites, in the structure's order.", "The values with spin–orbit coupling rest on a further run, with no atom moved and the spins started along c. All the others leave it out.", "Nearly all the compounds of Am from which the hull is built are copies of like elements' compounds, so a missing competing phase is likelier than usual.", "A partly filled 5f shell has several states in r²SCAN, and a calculation can end in one that is up to 0.1 eV per atom above the lowest, with another gap and another ranking of the magnetic orders. An order of the 5f electrons can distort a crystal far more here than it really does: in our tests it strained a cubic one by 3.5%. In our tests against measurement, r²SCAN bound trivalent americium too weakly, by about 0.8 eV for each Am atom, and tetravalent by 0.4. So it can make americium divalent where it really isn't.", "The moments on americium are the spins alone, without the orbital moment, which opposes the spin and is usually as large or larger. The real moments on americium, and their order, may be quite different, or they may vanish.", "r²SCAN puts the filled 5f levels of americium too high and the empty ones too low, so the real gap may be much wider than r²SCAN's, as it was by 1.5 to 2 eV in our tests of three dioxides."], "caution": "Some of these results are doubtful; see the notes after them.", "values": {"magnetic_order": "ferromagnetic", "kind_of_order_is_decided_in_this_method": false, "net_moment_μB_per_formula_unit": 3.0, "magnetisation_T": 0.1, "site_moments_μB": {"Am": 3.82, "F1": -0.48}, "with_spin_orbit": {"sizes_of_spin_moments_μB": {"Am": 3.59, "F": {"from": 0.02, "to": 0.48}}, "net_spin_moment_μB_per_formula_unit": 2.83}, "without_it_on_the_same_k_points": {"sizes_of_spin_moments_μB": {"Am": 3.82, "F": {"from": 0.02, "to": 0.48}}, "net_spin_moment_μB_per_formula_unit": 3.0}, "list_of_orders_from_another_structure_or_filling": [{"order": "spins opposed in none of the Am–Am pairs at 6.28 Å, none at 7.94 Å and all at 8.09 Å", "energy_meV_per_magnetic_atom": -0.3}, {"order": "spins opposed in none of the Am–Am pairs at 6.28 Å, all at 7.94 Å and all at 8.09 Å", "energy_meV_per_magnetic_atom": -0.3}, {"order": "spins opposed in none of the Am–Am pairs at 6.28 Å, all at 7.94 Å and none at 8.09 Å", "energy_meV_per_magnetic_atom": -0.2}, {"order": "spins opposed in all of the Am–Am pairs at 6.28 Å, half at 7.94 Å and half at 8.09 Å", "energy_meV_per_magnetic_atom": 0.0}, {"order": "parallel spins", "energy_meV_per_magnetic_atom": 0}]}, "structure": {"cell": {"a": 14.577, "b": 6.276, "c": 10.172, "beta": 132.96}, "sites": [["Cs", "4i", 0.2272, 0, 0.8456], ["Cs", "4i", 0.3894, 0, 0.5893], ["Am", "2a", 0, 0, 0], ["F", "4h", 0, 0.1592, 0.5], ["F", "8j", 0.0672, 0.1988, 0.9053], ["F", "8j", 0.1536, 0.1977, 0.2267]], "relaxed_in": "r²SCAN", "starting_structure": "a guess, made by putting other elements into another crystal's structure, with its cell estimated from like compounds, by learned potentials and a fit to DFT's volumes"}, "ground_state": {"method": "r²SCAN", "program": "dft", "energy_above_hull_meV_per_atom": 21}, "notes_on_the_results": {"notes": ["By their coarse meshes of k-points, the list's energies can be several meV off.", "The runs in the list of orders had another structure, spin state or filling of the orbitals than the ground state, so their energies don't measure the coupling of its spins.", "The lowest orders that were compared lie within 1 meV per magnetic atom of each other, so in this method the crystal would order only below about 10 K, if at all, unless other pairs of spins couple more strongly.", "The crystal's relaxation began in space group I4/m with 15 atoms in the primitive cell, and didn't keep that symmetry.", "The magnetic order is undecided, since the lowest states are too close to rank with confidence. One of them has opposed spins and no net moment, and the values are for another.", "This is the lowest state found from 11 collinear starts. The list's distances and energies, per Am, are from rougher runs with fewer k-points, on one structure close to the final one. With the two compared states relaxed and with the full k-points, the best other state (spins opposed in none of the pairs at 6.28 Å, all at 7.94 Å and all at 8.09 Å) lies 0.3 meV per Am higher.", "The starting structure's symmetry leaves electrons in a partly filled degenerate level, so strains that split it were tried too, and led to this state.", "Parallel spins gain 363 meV per Am on leaving the crystal's symmetry, under which the electrons share a degenerate level's orbitals equally. That comes from filling some of those orbitals rather than others, together with the distortion, and mostly from the filling if the atoms hardly move.", "Spin–orbit coupling, which the search of orders leaves out, splits an f shell's levels by itself, so the real crystal may gain nothing by distorting."]}}